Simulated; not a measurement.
{"formula": "LaRu4Sb12", "space_group": "Im-3", "property": "the elastic constants, and the bulk, shear and Young's moduli", "method": {"name": "small strains, starting from the crystal as relaxed in r²SCAN+D4", "program": "our DFT code", "run_in": "r²SCAN+D4", "as_run": ["Our DFT code strained the relaxed crystal, in r²SCAN+D4."], "in_general": "The cell is strained slightly along each independent direction, its atoms are relaxed, and the elastic constants are read from the stresses, in the ground state's own method and magnetic order. The moduli are Hill's means for a dense polycrystal at 0 K. They say how a perfect crystal gives at first, and nothing of when it yields or breaks. Our DFT code, VASP or ABINIT gives the forces and stresses, and our own scripts fit the constants to them. Outside our DFT code they also relax the atoms, and they correct VASP's stress for its cutoff."}, "notes": ["Our DFT code strained the relaxed crystal, in r²SCAN+D4."], "values": {"bulk_modulus_in_GPa": 107, "shear_modulus_in_GPa": 58, "Young's_modulus_in_GPa": 147}, "structure": {"cell": {"a": 9.304}, "sites": [["La", "2a", 0, 0, 0], ["Ru", "8c", 0.25, 0.25, 0.25], ["Sb", "24g", 0, 0.1581, 0.3415]], "relaxed_in": "r²SCAN+D4", "starting_structure": "a calculated one from the Materials Project"}, "notes_on_the_results": {"notes": ["Elastic constants in GPa (atoms relaxed under strains of about 2%): C₁₁ = 215, C₁₂ = 53.9, C₄₄ = 45.9.", "A polycrystal, by Hill's mean: bulk modulus 107 GPa, shear modulus 57.6 GPa, Young's modulus 147 GPa, Poisson's ratio 0.27.", "A scan of these strained cells with the program dftd4 found no sharp step in D4."]}, "run_times": {"this_calculation": ["Our DFT code, r²SCAN+D4 relaxation in a fixed cell for the elastic constants, 3 runs (17 atoms, 9×9×9 k-mesh): from 57 s (3 steps) to 7.5 min (5 steps) on 16 vCPUs, summing to 14 min.", "dftd4, D4 dispersion coefficients under strain (17 atoms): 1 s on 4 vCPUs (AMD EPYC).", "Together these used 3.8 vCPU-hours."]}}